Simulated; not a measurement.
{"material": "amorphous SiO₂/largely crystalline HfO₂ with an oxide layer of 75% Al and 25% Pb", "family": "dipole layers between amorphous silica and largely crystalline hafnia", "design": {"dopant": "Pb", "codopant": "Al", "share": 75}, "added_cations_1e14_per_cm2": {"Al": 5.44, "Pb": 1.81}, "method": "Learned potentials made this structure. NEP89 quenched the two films, and PET-MAD relaxed them, and then, with every mass set to 25 u, melted the middle of the stack at 5000 K, held it at 3200 K for 4.5 ps, cooled it to 1400 K in 9 ps and then to 100 K, and relaxed it. r²SCAN at 500 eV (PAW, Γ point, dipole correction) then relaxed it for up to 12 steps, towards 0.12 eV/Å. Atoms tagged 0 stayed where the potentials put them, and those tagged 2 moved as one body. The undoped stacks' and crystalline oxides' values were calculated beforehand in the DFT code, with the same PAW files. A threshold shift is the vacuum step of a blank, which is the same stack with a layer of HfO₂, less this stack's.", "check_against_measurements": "This method missed its check: for six elements, differences between mean shifts were 0.32 V off, where 0.25 was allowed and predicting no change gives 0.44. That supports a large change's direction, and not its size. The other quantities are unchecked. Measured with Al alone, in other stacks: +40 mV for each 10¹⁴/cm² (Suarez-Segovia et al., IEEE Electron Device Letters), and +0.12 V for 0.56 nm of its oxide (Zheng et al., IEEE Transactions on Electron Devices, 2022). No measured shift was compared for Pb.", "limits": "There is no silicon channel, gate metal or fixed charge, and the layer was put at the interface by hand. The potentials have no explicit long-range electrostatics. PET-MAD's energies favour large dipoles more than r²SCAN's do, so it probably exaggerates differences between layers. The slab's free faces can set its gap. The melt's height is fixed by an assumed volume for each oxide, which the added thickness mostly repeats.", "note": "This is one small glass. Its step scatters from glass to glass by 0.6 to 1.2 V, depending on the layer, so only the mean of many is a prediction. A state's shares are as the DFT code divides it among the atoms, and another division would give other shares.", "zero_of_the_shifts": "The blank only adds HfO₂ to HfO₂, which should shift nothing, yet its vacuum step lies 0.26 ± 0.05 V from that of the stack with no layer, for an unknown cause. So the zero of these shifts is unsure by about that much, and those from the blank were mostly more negative than the measured ones. This layer's mean shift is negative from the blank and positive from the stack with no layer, so the calculation doesn't show which way it moves a threshold.", "threshold_shift_of_all_cells_V": {"mean": -0.208, "standard_error": 0.081, "cells": 128, "mean_from_the_stack_with_no_layer": 0.057}, "r2SCAN": {"vacuum_step_hafnia_less_silica_eV": -1.281, "slab_gap_eV": 3.512, "highest_filled_state_shares": {"Si": 0.01, "O": 0.7, "Hf": 0.04, "Al": 0.01, "Pb": 0.25}, "lowest_empty_state_shares": {"Si": 0.02, "O": 0.35, "Hf": 0.01, "Al": 0.01, "Pb": 0.63}, "threshold_shift_V": 0.429, "largest_force_left_eV_per_angstrom": 0.098, "dopants": {"Al": {"effective_coordination_number": 4.0, "oxygen_bond_angstrom": 1.784, "share_of_its_oxygens_on_Si": 0.6, "share_of_its_oxygens_on_Hf": 0.35}, "Pb": {"effective_coordination_number": 2.19, "oxygen_bond_angstrom": 2.244, "share_of_its_oxygens_on_Si": 0.4, "share_of_its_oxygens_on_Hf": 0.4}}, "Si_O_Si_bridges": 41, "oxygens_on_one_Si": 14, "O_O_bonds": 0}, "structure_from_the_learned_potentials": {"cell_angstrom": [10.5, 10.5, 29.0], "elements": "Si O Si O O O O O O Si O O O O Si Si O Si O Si O O O O Si O Si Si O O Si O O Si Si Si O O O Si O Si O O O Si Si Si Si O O O O O O O O O O O Si Si O O Si O O Si O O O O O O O Hf Hf O O Hf O O O Hf O O Hf O Hf O O Hf O Hf O O Hf Hf O O Hf O O Hf O O O O Hf Hf Hf O O O O O Hf O Hf O O O O O O O O Hf Hf O O O Hf Hf Hf O O O O O O Hf Hf O Al O O O O O Pb O Al Pb O O Al O Al O Al Al O", "tags": "0001010000110101000111100111100111110110010100100001100100011101111000111121211111212121212121111122121121212222111221222221121112212212122212221111111111111111111", "positions_angstrom": [[9.522, 5.212, 6.519], [1.116, 10.161, 7.73], [8.882, 2.516, 6.512], [2.617, 9.652, 11.68], [2.77, 6.05, 5.687], [0.252, 3.469, 11.879], [8.828, 3.955, 5.736], [6.67, 3.954, 9.085], [2.35, 8.626, 5.805], [1.227, 9.735, 6.14], [8.411, 7.971, 13.243], [8.619, 5.295, 12.743], [7.623, 1.512, 6.245], [4.202, 8.368, 10.066], [9.323, 7.994, 6.459], [3.382, 4.493, 9.249], [2.025, 3.406, 5.424], [4.542, 7.228, 8.97], [2.175, 1.933, 7.475], [2.795, 9.205, 10.177], [4.754, 3.408, 13.265], [1.033, 1.87, 9.823], [2.87, 2.327, 11.76], [5.944, 7.46, 8.151], [6.15, 8.318, 6.771], [5.75, 2.087, 11.102], [7.535, 6.436, 13.264], [10.42, 8.384, 9.42], [2.9, 0.106, 9.341], [8.635, 5.38, 7.887], [1.447, 2.0, 6.018], [8.198, 1.709, 10.117], [5.013, 4.373, 15.825], [4.408, 2.119, 12.309], [9.119, 3.946, 11.874], [1.539, 2.96, 10.952], [1.71, 0.561, 5.297], [4.227, 3.142, 9.472], [2.45, 7.986, 13.661], [3.375, 7.465, 6.255], [9.518, 6.581, 5.677], [4.734, 3.1, 14.896], [7.717, 8.217, 6.351], [4.324, 5.759, 9.609], [3.365, 7.484, 7.88], [2.111, 4.739, 6.401], [7.708, 8.459, 14.791], [8.258, 4.146, 8.862], [6.875, 0.624, 7.412], [3.033, 4.495, 7.696], [9.944, 7.774, 7.965], [6.042, 2.021, 15.133], [9.531, 7.761, 10.609], [5.924, 9.937, 6.864], [8.842, 2.826, 8.11], [10.089, 10.021, 9.695], [4.935, 7.755, 5.8], [0.576, 4.932, 6.899], [10.242, 9.147, 5.771], [1.516, 8.284, 9.693], [8.641, 0.215, 9.767], [5.748, 2.683, 9.474], [5.98, 1.523, 8.404], [8.11, 10.185, 11.346], [1.82, 9.366, 13.075], [8.888, 4.364, 10.329], [6.629, 9.538, 14.299], [1.67, 0.915, 8.627], [10.326, 1.927, 6.141], [8.086, 10.448, 8.257], [2.091, 4.314, 10.212], [0.226, 9.322, 12.765], [8.488, 8.984, 16.085], [3.243, 1.081, 18.128], [1.452, 4.588, 23.698], [1.466, 10.464, 18.251], [8.458, 6.033, 22.168], [8.618, 1.344, 16.276], [10.418, 3.446, 17.672], [8.461, 4.736, 17.878], [8.403, 4.087, 15.99], [1.436, 1.0, 20.02], [6.701, 2.198, 21.692], [10.185, 2.453, 19.621], [1.446, 2.145, 23.636], [3.131, 3.662, 17.896], [3.201, 3.44, 23.275], [1.167, 0.736, 16.446], [6.702, 3.447, 23.279], [1.467, 6.569, 19.802], [4.956, 9.839, 23.695], [3.213, 2.476, 19.57], [10.199, 7.44, 21.677], [3.415, 7.405, 19.501], [8.433, 1.029, 20.088], [0.03, 9.019, 18.372], [8.587, 10.121, 17.759], [4.756, 10.243, 18.112], [6.706, 10.167, 21.882], [8.458, 9.845, 23.693], [6.73, 2.083, 19.511], [3.206, 4.911, 21.883], [1.421, 3.592, 19.779], [6.716, 7.221, 19.559], [10.202, 10.166, 21.871], [6.671, 3.145, 17.663], [3.2, 2.19, 21.687], [4.756, 10.128, 16.166], [4.956, 0.782, 22.173], [10.205, 8.694, 23.261], [1.453, 0.779, 22.16], [10.194, 2.194, 21.681], [5.243, 8.512, 19.065], [10.038, 6.029, 18.024], [8.459, 6.211, 20.085], [8.454, 2.152, 23.644], [4.956, 6.03, 22.172], [5.042, 3.473, 19.568], [3.207, 8.693, 23.265], [6.716, 7.446, 21.686], [3.209, 7.439, 21.682], [3.207, 10.163, 21.874], [4.95, 4.591, 23.703], [8.161, 8.546, 19.02], [2.133, 0.158, 13.954], [1.455, 7.397, 23.63], [4.978, 0.954, 20.011], [10.025, 7.423, 19.463], [1.545, 4.978, 18.036], [8.465, 7.402, 23.643], [6.704, 4.918, 21.889], [3.462, 6.133, 18.001], [8.453, 0.786, 22.166], [1.454, 6.025, 22.164], [4.938, 4.627, 17.869], [4.948, 2.148, 23.649], [6.734, 0.437, 18.119], [4.96, 7.398, 23.641], [8.455, 4.596, 23.7], [10.204, 4.912, 21.879], [4.98, 6.19, 20.108], [6.71, 8.695, 23.271], [10.201, 3.442, 23.271], [1.456, 9.839, 23.686], [10.29, 1.985, 16.533], [2.88, 9.062, 18.516], [1.603, 5.311, 16.166], [10.075, 1.01, 18.2], [4.889, 0.79, 13.075], [6.106, 6.457, 12.603], [0.179, 4.777, 14.702], [0.526, 2.599, 15.004], [9.307, 8.837, 11.968], [4.276, 6.892, 14.145], [6.713, 5.859, 18.026], [7.313, 6.842, 14.902], [7.469, 1.469, 11.672], [3.42, 2.273, 15.191], [5.44, 0.267, 14.704], [8.247, 2.741, 12.541], [7.421, 2.609, 16.12], [1.906, 1.456, 15.011], [8.443, 3.516, 19.49]]}, "structure_after_r2SCAN": {"cell_angstrom": [10.5, 10.5, 29.0], "elements": "Si O Si O O O O O O Si O O O O Si Si O Si O Si O O O O Si O Si Si O O Si O O Si Si Si O O O Si O Si O O O Si Si Si Si O O O O O O O O O O O Si Si O O Si O O Si O O O O O O O Hf Hf O O Hf O O O Hf O O Hf O Hf O O Hf O Hf O O Hf Hf O O Hf O O Hf O O O O Hf Hf Hf O O O O O Hf O Hf O O O O O O O O Hf Hf O O O Hf Hf Hf O O O O O O Hf Hf O Al O O O O O Pb O Al Pb O O Al O Al O Al Al O", "tags": "0001010000110101000111100111100111110110010100100001100100011101111000111121211111212121212121111122121121212222111221222221121112212212122212221111111111111111111", "positions_angstrom": [[9.522, 5.212, 6.519], [1.116, 10.161, 7.73], [8.882, 2.516, 6.512], [2.586, 9.665, 11.617], [2.77, 6.05, 5.687], [0.285, 3.393, 11.881], [8.828, 3.955, 5.736], [6.67, 3.954, 9.085], [2.35, 8.626, 5.805], [1.227, 9.735, 6.14], [8.458, 7.819, 13.214], [8.685, 5.193, 12.735], [7.623, 1.512, 6.245], [4.221, 8.38, 10.051], [9.323, 7.994, 6.459], [3.391, 4.48, 9.248], [2.025, 3.406, 5.424], [4.542, 7.228, 8.97], [2.175, 1.933, 7.475], [2.805, 9.202, 10.13], [4.806, 3.26, 13.333], [1.055, 1.846, 9.835], [2.912, 2.28, 11.779], [5.944, 7.46, 8.151], [6.15, 8.318, 6.771], [5.769, 2.077, 11.098], [7.56, 6.319, 13.149], [10.437, 8.373, 9.413], [2.923, 0.101, 9.298], [8.635, 5.38, 7.887], [1.447, 2.0, 6.018], [8.161, 1.657, 10.128], [5.12, 4.061, 15.913], [4.456, 2.024, 12.304], [9.154, 3.855, 11.859], [1.582, 2.916, 10.966], [1.71, 0.561, 5.297], [4.243, 3.136, 9.462], [2.57, 7.665, 13.336], [3.375, 7.465, 6.255], [9.518, 6.581, 5.677], [4.826, 2.835, 14.945], [7.717, 8.217, 6.351], [4.309, 5.764, 9.613], [3.365, 7.484, 7.88], [2.111, 4.739, 6.401], [7.721, 8.266, 14.752], [8.258, 4.146, 8.862], [6.875, 0.624, 7.412], [3.033, 4.495, 7.696], [9.944, 7.774, 7.965], [6.124, 1.74, 15.112], [9.562, 7.727, 10.594], [5.924, 9.937, 6.864], [8.842, 2.826, 8.11], [10.103, 10.006, 9.687], [4.935, 7.755, 5.8], [0.576, 4.932, 6.899], [10.242, 9.147, 5.771], [1.537, 8.266, 9.65], [8.642, 0.176, 9.777], [5.762, 2.676, 9.483], [5.98, 1.523, 8.404], [8.155, 10.122, 11.359], [1.918, 9.114, 13.002], [8.92, 4.302, 10.322], [6.772, 9.444, 14.236], [1.67, 0.915, 8.627], [10.326, 1.927, 6.141], [8.086, 10.448, 8.257], [2.118, 4.279, 10.234], [0.302, 9.148, 12.79], [8.512, 8.619, 16.096], [3.375, 0.589, 18.036], [1.602, 3.977, 23.606], [1.605, 9.95, 18.148], [8.608, 5.422, 22.076], [8.714, 0.948, 16.276], [10.552, 2.955, 17.644], [8.617, 4.246, 17.932], [8.525, 3.695, 15.998], [1.585, 0.435, 19.94], [6.851, 1.586, 21.6], [10.369, 1.929, 19.561], [1.596, 1.534, 23.543], [3.316, 3.199, 17.916], [3.351, 2.829, 23.182], [1.298, 0.301, 16.385], [6.852, 2.836, 23.186], [1.618, 6.038, 19.728], [5.106, 9.228, 23.602], [3.367, 1.934, 19.512], [10.349, 6.829, 21.585], [3.562, 6.908, 19.412], [8.557, 0.386, 19.957], [0.182, 8.514, 18.337], [8.696, 9.686, 17.832], [4.867, 9.731, 18.002], [6.856, 9.556, 21.789], [8.608, 9.234, 23.6], [6.856, 1.544, 19.444], [3.356, 4.3, 21.79], [1.568, 3.053, 19.738], [6.874, 6.734, 19.482], [10.352, 9.555, 21.779], [6.81, 2.706, 17.666], [3.35, 1.579, 21.594], [4.841, 9.739, 16.053], [5.106, 0.171, 22.08], [10.355, 8.083, 23.168], [1.603, 0.168, 22.068], [10.344, 1.583, 21.588], [5.387, 7.984, 18.965], [10.2, 5.541, 17.94], [8.611, 5.635, 19.974], [8.604, 1.541, 23.552], [5.106, 5.418, 22.079], [5.2, 2.913, 19.587], [3.357, 8.081, 23.172], [6.866, 6.834, 21.594], [3.359, 6.828, 21.59], [3.357, 9.552, 21.782], [5.1, 3.98, 23.61], [8.329, 8.039, 19.021], [2.376, -0.249, 14.019], [1.605, 6.786, 23.538], [5.103, 0.378, 19.931], [10.183, 6.901, 19.386], [1.711, 4.484, 17.962], [8.615, 6.79, 23.551], [6.854, 4.307, 21.797], [3.572, 5.677, 17.912], [8.603, 0.175, 22.074], [1.604, 5.414, 22.072], [5.101, 4.208, 17.972], [5.098, 1.536, 23.556], [6.823, -0.043, 18.041], [5.11, 6.787, 23.549], [8.605, 3.984, 23.607], [10.354, 4.301, 21.786], [5.126, 5.607, 19.967], [6.86, 8.084, 23.178], [10.351, 2.83, 23.178], [1.606, 9.228, 23.593], [10.398, 1.511, 16.482], [3.031, 8.555, 18.413], [1.728, 4.766, 16.096], [10.237, 0.516, 18.134], [4.989, 0.663, 12.987], [6.185, 6.31, 12.377], [0.159, 4.331, 14.726], [0.609, 2.154, 14.954], [9.352, 8.756, 11.985], [4.311, 6.443, 13.86], [6.894, 5.398, 17.964], [7.195, 6.678, 14.764], [7.462, 1.385, 11.697], [3.538, 1.942, 15.173], [5.464, 0.038, 14.631], [8.29, 2.648, 12.534], [7.538, 2.22, 16.103], [2.044, 1.086, 14.997], [8.595, 2.939, 19.49]]}, "run_times": ["melt and quench of 2 cells with the learned potential PET-MAD, 64 runs (163 atoms): 2,264 to 5,360 s each on 4 vCPUs (AMD EPYC, Intel Xeon).", "r²SCAN relaxation, 128 runs (163 atoms): 98 to 851 s each on 16 vCPUs (AMD EPYC, Intel Xeon).", "HSE06 single point, 4 runs (163 atoms): 408 to 839 s each on 16 vCPUs (AMD EPYC, Intel Xeon)."]}